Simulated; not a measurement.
{"formula": "YSc2Zr", "space_group": "C2/m", "property": "altermagnetism and spin splitting", "method": {"name": "r²SCAN", "program": "dft", "known_error": "Its classing of a given order agreed with a second analysis for all 137 antiferromagnets in our tests, so it is as sure as the calculated order and structure."}, "caution": "The crystal's structure or ground state is in some doubt; see the notes after the results.", "values": {"is_altermagnet": false, "largest_spin_moment_within_a_sphere_μB": 0.19}, "structure": {"cell": {"a": 15.39, "b": 3.333, "c": 8.355, "beta": 95.94}, "sites": [["Y", "4i", 0.1439, 0, 0.4369], ["Sc", "4i", 0.2339, 0, 0.8313], ["Sc", "4i", 0.458, 0, 0.2628], ["Zr", "4i", 0.0896, 0, 0.0618]], "relaxed_in": "r²SCAN", "starting_structure": "a calculated one from the Alexandria database"}, "ground_state": {"method": "r²SCAN", "program": "dft", "energy_above_hull_meV_per_atom": 62, "magnetic_order": "antiferromagnetic", "kind_of_order_is_decided_in_this_method": false}, "notes_on_the_results": {"notes": ["In the calculated order, spins are parallel out to 3.41 Å, and opposed in all of the Sc1–Y pairs at 3.44 Å and in none at 3.49 Å. An element's sites are numbered as they come in the structure. The real crystal's pattern can be another.", "It isn't an altermagnet, since a translation takes one spin's atoms to the other's, which makes the two spins' bands the same at every k-point. None of the orders that were searched is one.", "The remaining notes are on the crystal's structure and ground state.", "The magnetic order is undecided, since the lowest states are too close to rank with confidence. DFT often gives a metal weak moments that the real one lacks, so this one's may not be real."]}}